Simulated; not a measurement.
{"formula": "LaCuW2O8", "space_group": "P-1", "property": "Seebeck coefficient against doping and temperature", "of": {"carriers": "electrons"}, "method": {"name": "Boltzmann equation at a constant relaxation time, on r²SCAN's bands with spin–orbit coupling", "program": "The DFT code and BoltzTraP2 26.3.1", "known_error": "In our only tests with gaps over 1 eV in r²SCAN, on three oxides and TiCoSb, whose gaps reach 2.2 eV, it fell short of all 14 measured coefficients, typically by a third."}, "notes": ["BoltzTraP2 interpolated the bands from 265 k-points that symmetry leaves distinct, and misses further points near the edges by about 1 meV.", "Each mass is that of one parabolic band with as many electrons and the same conductivity or Seebeck coefficient.", "The values without an axis are for grains of all orientations side by side. In so low a symmetry the axes are the conductivity's principal ones, which are found anew at each doping and temperature.", "While one sign of carrier conducts, the coefficient depends on how the relaxation time changes with energy, and not on its length. The second set of values has scattering in proportion to the density of states, which in doped crystals missed measurements by more, nearly always falling short, and sometimes had the wrong sign.", "The highest power factor is sought among the dopings of 10¹⁷ to 10²¹ per cm³ that give the coefficient the carriers' own sign, and leave the Fermi level within 0.5 eV of the gap.", "Doping only moves the Fermi level in the static crystal's bands, which is crude at 10²¹ per cm³. Phonon drag and polarons are left out, and whether the crystal can be so doped or so heated isn't calculated.", "The remaining notes are on the crystal's structure and ground state.", "A crystal with this formula and space group has been made, but this one began from another, predicted structure, and needn't have the same arrangement of atoms.", "r²SCAN binds monovalent Cu in oxides too weakly against divalent Cu and the metal, by about 0.1 eV for each Cu atom in our test against measurement. So it makes Cu₂O unstable against CuO and Cu, though the real one is stable.", "r²SCAN puts Cu's and Ag's filled d levels too high, so such a compound's gap is typically 0.8 to 1.5 eV too narrow, and can close."], "structure": {"cell": {"a": 4.969, "b": 6.058, "c": 6.368, "alpha": 109.22, "beta": 92.69, "gamma": 110}, "sites": [["La", "1a", 0, 0, 0], ["Cu", "1f", 0.5, 0, 0.5], ["W", "2i", 0.2441, 0.477, 0.6627], ["O", "2i", 0.022, 0.6854, 0.6568], ["O", "2i", 0.0174, 0.2599, 0.7705], ["O", "2i", 0.4694, 0.299, 0.5217], ["O", "2i", 0.4863, 0.7207, 0.9109]], "relaxed_in": "r²SCAN", "starting_structure": "a calculated one from the Alexandria database"}, "values": {"net_doping_per_cm3": [1e+18, 1e+19, 1e+20, 1e+21], "seebeck_coefficient_microvolt_per_K": {"300 K": [-629, -432, -238, -75], "600 K": [-708, -510, -313, -127], "900 K": [-748, -551, -353, -160]}, "seebeck_coefficient_with_scattering_by_density_of_states_microvolt_per_K": {"300 K": [-579, -382, -194, -41], "600 K": [-661, -463, -266, -80], "900 K": [-703, -505, -308, -113]}, "seebeck_coefficient_by_axis_microvolt_per_K": {"best conducting": {"300 K": [-629, -431, -237, -72], "600 K": [-705, -506, -309, -123], "900 K": [-743, -546, -348, -154]}, "second": {"300 K": [-630, -432, -238, -73], "600 K": [-706, -507, -310, -122], "900 K": [-742, -546, -347, -152]}, "third": {"300 K": [-630, -432, -241, -90], "600 K": [-724, -526, -330, -147], "900 K": [-768, -573, -376, -184]}}, "conductivity_over_relaxation_time_1e18_per_ohm_m_s": {"300 K": [0.015, 0.15, 1.5, 13], "600 K": [0.013, 0.13, 1.2, 11], "900 K": [0.0099, 0.098, 0.97, 8.4]}, "conductivity_over_relaxation_time_by_axis_1e18_per_ohm_m_s": {"best conducting": {"300 K": [0.023, 0.23, 2.3, 19], "600 K": [0.019, 0.19, 1.9, 16], "900 K": [0.015, 0.14, 1.4, 12]}, "second": {"300 K": [0.015, 0.15, 1.5, 12], "600 K": [0.012, 0.12, 1.2, 10], "900 K": [0.0094, 0.094, 0.92, 7.9]}, "third": {"300 K": [0.0074, 0.073, 0.72, 6.7], "600 K": [0.0066, 0.066, 0.65, 6.0], "900 K": [0.0056, 0.056, 0.55, 5.1]}}, "undoped_seebeck_coefficient_microvolt_per_K": {"900 K": -568}, "undoped_seebeck_coefficient_with_scattering_by_density_of_states_microvolt_per_K": {"900 K": -735}, "undoped_seebeck_coefficient_by_axis_microvolt_per_K": {"best conducting": {"900 K": -554}, "second": {"900 K": -735}, "third": {"900 K": -384}}, "undoped_conductivity_over_relaxation_time_1e18_per_ohm_m_s": {"900 K": 0.00069}, "undoped_conductivity_over_relaxation_time_by_axis_1e18_per_ohm_m_s": {"best conducting": {"900 K": 0.001}, "second": {"900 K": 0.0006}, "third": {"900 K": 0.00047}}, "undoped_carriers_of_each_sign_per_cm3": {"900 K": 5.6e+16}, "fermi_level_above_the_conduction_band_bottom_eV": {"300 K": [-0.13, -0.07, 0.0, 0.11], "600 K": [-0.31, -0.19, -0.07, 0.09], "900 K": [-0.52, -0.34, -0.16, 0.04]}, "conductivity_mass_in_electron_masses": {"300 K": [1.9, 1.9, 1.9, 2.2], "600 K": [2.2, 2.2, 2.3, 2.6], "900 K": [2.9, 2.9, 2.9, 3.4]}, "seebeck_mass_in_electron_masses": {"300 K": [2.9, 2.9, 2.9, 2.6], "600 K": [2.6, 2.6, 2.6, 2.4], "900 K": [2.4, 2.4, 2.4, 2.2]}, "highest_power_factor_over_relaxation_time_1e10_W_per_m_K2_s": {"300 K": 10, "600 K": 19, "900 K": 22}, "doping_at_that_power_factor_per_cm3": {"300 K": 3e+20, "600 K": 5e+20, "900 K": 7e+20}, "seebeck_coefficient_at_that_power_factor_microvolt_per_K": {"300 K": -157, "600 K": -174, "900 K": -188}, "gap_of_these_bands_eV": 1.55}, "ground_state": {"method": "r²SCAN", "program": "dft", "energy_above_hull_meV_per_atom": 26, "magnetic_order": "none"}, "notes_on_the_results": {"notes": ["The bands have a gap of 1.55 eV, against a gap of 1.58 eV without spin–orbit coupling. r²SCAN puts empty f bands too low and filled ones too high, so these results would be unreliable if the narrow f bands of La lay near a band edge, which this calculation doesn't tell.", "Within 0.3 eV of their bottom, the conduction bands have minima at a point near k = (0.19, −0.51, 0.57) (2 valleys). Here k is in the reciprocal axes of the conventional cell. Valleys with a barrier of under 15 meV between them count as one.", "The undoped values hang on the gap, and the coefficient above all on the assumption that electrons and holes have the same relaxation time. At 900 K they hold only for a perfect crystal, since a real one's defects can outnumber so few carriers. At 300 and 600 K the gap is too wide for the sums to give them.", "The remaining notes are on the crystal's structure and ground state.", "Another structure of this formula, a measured one (COD 2002489) in space group P-1 too but with its atoms arranged differently, lies 13 meV per atom below the crystal."]}, "run_times": {"this_property": ["r²SCAN+SOC single point with band energies, 2 runs (12 atoms, 64 k-points): 25 s (bands at 122 k-points) and 40 s (bands at 183 k-points) on 16 vCPUs (Intel Xeon).", "BoltzTraP2, band interpolation and Boltzmann transport (12 atoms, 10 bands, 265 irreducible k-points): 5 s on 4 vCPUs (Intel Xeon).", "BoltzTraP2, band interpolation and search for valleys (12 atoms, 10 bands, 265 irreducible k-points): 2 s on 4 vCPUs (Intel Xeon).", "Together these used 18 vCPU-minutes."]}}